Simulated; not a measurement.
{"formula": "SrCrO3", "space_group": "P4/mmm", "property": "orbital make-up of the electronic states", "method": {"name": "r²SCAN+U (U = 1 eV on Cr), with Löwdin's projections of the states", "program": "our DFT code", "known_error": "In our tests on eleven compounds of Cr to Ni, VASP's U, which acts on other orbitals than our DFT code's, gave the d states 1 to 9 points more of the valence edge, in one made the lowest empty state another band's, and moved the d states' centre up by up to 0.4 eV and the anion's p down by up to 0.6 in the five where those were compared, while another choice of orbitals often changes a share by 10 to 60% of itself."}, "notes": ["Our DFT code projects the states on free atoms' orbitals, made orthogonal by Löwdin's method, and our own script averages over energy, so counts and shares are approximate.", "A shell's centre is the mean energy of the middle 80% of its filled states, over all its element's atoms, and its marks are the means around their 10% and 90% points. Its count includes its share of the bonds, so a formally empty shell has one too.", "What a shell has below the lowest energy that is counted, as in the 2s bands of N, O and F, is left out, so its count can be short.", "Energies are from the Fermi level, and states are counted down to −12 eV. A shell may have gaps between its marks, so its centre is a mean and needn't be a level. Weight in a distant band can pull a mark far out, and the centre too.", "The U lowers the filled states of the shell that it acts on and raises the empty ones, so these figures depend on its size.", "Densities of states are of both spins, and are converged to about 5%, except beside narrow peaks and in dips. Those at the Fermi level are averaged over about 0.1 eV, so beside a steep edge they take in its tail.", "The rest of the states lies in shells that aren't named, such as most elements' outer s, or in no orbital, as between the atoms. Most metals' empty p shells aren't projected on, so their neighbours' counts and shares take in part of that weight.", "The empty d shell of Sr is projected on for the shares, and not for the counts.", "The d shell of Sr is wide enough to take in part of the neighbours' states, so its weight at the Fermi level can be too high.", "The remaining notes are on the crystal's structure and ground state.", "r²SCAN+U can choose the wrong magnetic order, or give one to a crystal that really has none.", "With a U, an order of the d orbitals can distort a crystal far more than it really does."], "caution": "The crystal's structure or ground state is in some doubt; see the notes after the results.", "values": {"filled_shells": {"Cr 3d": {"electrons_per_atom": 4.0, "centre_eV": -3.54, "lower_mark_eV": -5.5, "upper_mark_eV": -0.4}, "O 2p": {"electrons_per_atom": 5.0, "centre_eV": -3.13, "lower_mark_eV": -5.4, "upper_mark_eV": -1.0}}, "states_at_the_fermi_level_per_eV_per_atom": 0.57, "mean_states_per_eV_per_atom_in_ranges_from_the_fermi_level": {"−1.5 to 0 eV": 0.54, "−0.3 to 0 eV": 0.45, "0 to 0.3 eV": 0.36, "0 to 1.5 eV": 0.14}, "shares_at_the_fermi_level_percent": {"Cr 3d": 50, "O 2p": 42, "Sr 4d": 3, "the rest": 4}, "states_at_the_fermi_level_per_eV_per_atom_of_its_element": {"Sr 4d": 0.097, "Cr 3d": 1.43, "O 2p": 0.4}}, "structure": {"cell": {"a": 3.786, "c": 3.883}, "sites": [["Sr", "1a", 0, 0, 0], ["Cr", "1d", 0.5, 0.5, 0.5], ["O", "1c", 0.5, 0.5, 0], ["O", "2e", 0, 0.5, 0.5]], "relaxed_in": "r²SCAN+U (U = 1 eV on Cr)", "starting_structure": "a calculated one from the Materials Project"}, "ground_state": {"method": "r²SCAN+U", "program": "our DFT code", "energy_above_hull_meV_per_atom": 46, "magnetic_order": "antiferromagnetic", "kind_of_order_is_decided_in_this_method": false}, "notes_on_the_results": {"notes": ["Within 1.5 eV of the Fermi level the density of states, per eV and atom and averaged over about 0.1 eV, is highest (0.88) at the lower end of that range. Unaveraged, it is under 0.002, as in a gap or a very light band, from about +0.68 to +1.03 eV.", "The remaining notes are on the crystal's structure and ground state.", "The crystal's structure is within 0.1 Å of space group Pm-3m.", "The crystal's relaxation began in space group Pm-3m with 5 atoms in the primitive cell, and didn't keep that symmetry.", "Another structure of this formula, one built by analogy with a form of SrMoO₃, in space group P4/mmm, which starts out like the crystal and relaxes to a lower minimum, lies 14 meV per atom below the crystal.", "The Cr ions lie on a symmetry axis and, by a rough count from the net moment, may have their d level partly filled. Uniform strains that split it led to no clearly lower state, but no run started from a Jahn–Teller distortion that alternates from ion to ion. So r²SCAN+U could have missed a gap that needs such a distortion, or an order of the orbitals or charges.", "The electrons with a U may settle in several states, and this is the lowest that a search found in this cell.", "The crystal comes out as a metal with its U, which suits insulators: a U favours moments, and an order of charges or orbitals that would open a gap can be missed."]}, "run_times": {"this_property": ["Our DFT code, r²SCAN+U single point with density of states, 2 runs (10 atoms, 405 k-points, 2,601-point k-mesh for the density of states, spin-polarised): 18 to 40 s each on 16 vCPUs (Intel Xeon).", "Of these, the runs added for the analysis of the shells used 4.8 vCPU-minutes.", "Of these, the runs added for the analysis of the Fermi level used 11 vCPU-minutes."]}}